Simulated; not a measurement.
{"formula": "Sc6Rh5Cu", "space_group": "Immm", "property": "plasma frequency and Fermi velocity", "method": {"name": "r²SCAN", "program": "The DFT code and BoltzTraP2 26.3.1", "known_error": "In our tests on 28 metals, its plasma frequencies missed the measured ones by 13% in the median and were mostly too high, most of all in the magnets Fe and FeSn, at 1.7 and 2.6 times the measured."}, "notes": ["BoltzTraP2 interpolated the bands from 454 irreducible k-points. The sums over the Fermi surface are at 300 K, without spin–orbit coupling. The plasma frequency is Drude's, unscreened. All electrons are taken to have one mean free path λ, which isn't calculated. Correlations that make electrons heavier are left out."], "values": {"plasma_frequency_eV": 4.12, "rms_fermi_velocity_1e5_m_per_s": 4.66, "resistivity_times_mean_free_path_1e-16_ohm_m2": 14.4, "lowest_plasma_frequency_eV": 3.27, "highest_plasma_frequency_eV": 4.5, "resistivity_times_mean_free_path_along_best_axis_1e-16_ohm_m2": 12.6, "resistivity_times_mean_free_path_along_worst_axis_1e-16_ohm_m2": 20.1}, "structure": {"cell": {"a": 4.562, "b": 6.377, "c": 13.716}, "sites": [["Sc", "4g", 0, 0.2489, 0], ["Sc", "8l", 0, 0.2501, 0.3325], ["Rh", "2b", 0, 0.5, 0.5], ["Rh", "4i", 0, 0, 0.1659], ["Rh", "4j", 0.5, 0, 0.3333], ["Cu", "2c", 0.5, 0.5, 0]], "relaxed_in": "r²SCAN", "starting_structure": "a calculated one from the Alexandria database"}, "ground_state": {"method": "r²SCAN", "program": "dft", "energy_above_hull_meV_per_atom": 14, "magnetic_order": "none"}, "notes_on_the_results": {"notes": ["The plasma frequency is 4.50 eV along c, 4.47 along a and 3.27 along b, with a root mean square of 4.12. On their own k-mesh, these sums have 0.50 states per eV and atom at the Fermi level.", "The resistivity times λ is 12.6 × 10⁻¹⁶ Ω m² along a, 12.6 along c and 20.1 along b, with a harmonic mean of 14.4."]}, "run_times": {"this_property": ["r²SCAN single point with band energies, 5 runs (12 atoms, 240 k-points): from 11 s (bands at 77 k-points) to 27 s (bands at 320 k-points) on 16 vCPUs (AMD EPYC), summing to 99 s.", "BoltzTraP2, band interpolation and Boltzmann transport, 3 runs (12 atoms): from 4 s (7 bands, 77 irreducible k-points) to 6 s (8 bands, 454 irreducible k-points) on 4 vCPUs (AMD EPYC), summing to 16 s.", "Together these used 27 vCPU-minutes."]}}